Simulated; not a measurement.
{"title": "The resistivity that dilute N adds to CaSi2", "method": "Plane-wave PAW DFT in our DFT code, at 570 eV with a Fermi–Dirac smearing of 0.1 eV. In a small cell of 96 sites, r²SCAN relaxed each defect from one or more shaken starts with no symmetry, and the lowest end was searched for lower electronic and magnetic states in each functional but LAK, which is run without spin, and only where r²SCAN finds no moment. A moment that gains under 0.01 eV is dropped. That form, and up to two within 0.2 eV of it, were then relaxed with their symmetry held in a large cell of 192 sites at the crystal's own lattice, which chose between them. The resistivity is that of a lone defect in the infinite metal, to all orders in the large cell's self-consistent potential (on 3×3×3 k-points), and is averaged over its equivalent sites and orientations. One at.% is one defect for each 100 of the crystal's atoms. At the Ca site, a separate search in that small cell began with the guest in holes beside the empty site, or in the place of an unlike neighbour that had moved onto it. A few of its lowest new ends were further starts, and were ranked in the large cell too. One is taken if it's lower by about 0.02 eV or more. PBEsol, RPBE and LAK take the same structure, scaled to their own volume of the crystal. It's the cold, dilute limit, with no phonons, clusters or Kondo effect, and with no spin–orbit coupling unless that is named.", "our tests": "In our r²SCAN tests on about ten symmetric defects in six good metals, a denser mesh or a smearing of 0.04 eV changed the resistivity by at most 2%, and a cell of half the size by at most 4% (or 5% for one very weak scatterer). On 28 impurities' places, about twice as many fresh starts of the same kinds found nothing lower by more than about 0.01 eV, but other kinds of start often did. The functionals' spread is no bound on the error. Every guest between the sites also had a separate search, which began with it in a host atom's place. That found a lower form for about one in twelve, all in compounds, and their records give that form or tell of it. About half of all the guests between the sites also had a wider search in VASP, which led to a form lower than ours for about 4% of them, so some of the rest probably have one too. Where H, B, C, N, O, F, P, S, Cl or Ar stands for a host atom, it was also searched from farther off that site. That found a lower form or pair at about one site in five, as their records say. Other guests had that search only in a few roomy hosts. About 600 of the searched sites also had a wider search in VASP, which led to a still lower form or pair at about 4% of them, so some of the rest probably have one too.", "lab check": "This method passed its lab check on elemental metals. The main method differed from the measured residual resistivities of 67 solutes and vacancies, in 12 elemental metals, by 30% on average, where our limit for passing is 35%. The 6 vacancies were off by a factor of 1.6 on average (5 too high), and the 12 solutes in cobalt by a factor of 1.6 on average (11 too low). The worst was a magnetic solute, too low by a factor of 4.9 in r²SCAN, but within a quarter in three other functionals. The main method differed from 6 less certain values, among them Ru's only two, by a factor of 2.3 on average. We found no measurement for Rh, Ir or a compound.", "host": {"formula": "CaSi2", "structure": "space group R-3m", "space group": "R-3m (166)", "a, b and c in r²SCAN, Å": [3.87, 3.87, 30.311]}, "defects": [{"defect": "N between the sites", "the added resistivity in the dilute limit, in µΩ·cm per at.%, as a mean over directions": {"r²SCAN": 35.8, "PBEsol": 29.6, "RPBE": 32.0, "LAK": 42.8}, "the methods' range, as % of their mean": 38, "that resistivity along each axis, in r²SCAN": {"a": 27.2, "c": 53.0}, "that resistivity from the small cell, in r²SCAN": {"relaxed": 36.1}, "the relaxed defect, in r²SCAN": {"nearest atoms' distances from it, Å (and those of their sites in the perfect crystal)": ["1 Si at 1.67 (1.48)"], "largest move of a host atom, Å": 0.2, "swelling of the crystal at a fixed number of sites, Å³, from the stress": 9.5, "Bader charge, e": -2.1, "host atoms' median Bader charges, e": {"Ca": 1.35}}, "search": {"starts": 7, "of which ended in this form": 2, "next lowest ends, in r²SCAN": [{"eV higher, in the small cell": 0.34, "nearest atoms": {"Si": 1}, "shortest distance, Å": 1.68}, {"eV higher, in the small cell": 0.88, "nearest atoms": {"Si": 2}, "shortest distance, Å": 1.73}, {"eV higher, in the small cell": 1.2, "nearest atoms": {"Si": 2}, "shortest distance, Å": 1.68}]}}, {"defect": "N in a hole 4.0 Å from a vacancy on the Ca site", "the added resistivity in the dilute limit, in µΩ·cm per at.%, as a mean over directions": {"r²SCAN": 67.9, "PBEsol": 53.0, "RPBE": 61.7, "LAK": 83.7}, "the methods' range, as % of their mean": 46, "that resistivity along each axis, in r²SCAN": {"a": 46.5, "c": 111.0}, "that resistivity from the small cell, in r²SCAN": {"relaxed": 64.8}, "the relaxed defect, in r²SCAN": {"nearest atoms' distances from it, Å (and those of their sites in the perfect crystal)": ["1 Si at 1.78 (1.07)", "1 Si at 1.88 (2.40)"], "largest move of a host atom, Å": 0.73, "distance from the site's middle, Å": 4.0, "swelling of the crystal at a fixed number of sites, Å³, from the stress": 0.4, "Bader charge, e": -2.32, "host atoms' median Bader charges, e": {"Ca": 1.36}}, "search": {"starts": 11, "of which ended in this form": 1, "next lowest ends, in r²SCAN": [{"eV higher, in the large cell": 0.41, "nearest atoms": {"Si": 2}, "shortest distance, Å": 1.72}, {"eV higher, in the large cell": 0.48, "nearest atoms": {"Si": 1}, "shortest distance, Å": 1.65}, {"eV higher, in the small cell": 0.75, "nearest atoms": {"Si": 1}, "shortest distance, Å": 1.65}]}, "doubts": ["Some of these results are doubtful; see the notes after them."], "notes_on_the_results": {"doubts": ["A host atom has moved 0.73 Å from its site, so the method is less reliable for it.", "In r²SCAN it lies 0.7 eV above two separate defects, N between the sites and a vacancy on the Ca site, so it's probably only metastable against parting into those."]}}, {"defect": "N off the middle of the Si site 6c (number 1)", "the added resistivity in the dilute limit, in µΩ·cm per at.%, as a mean over directions": {"r²SCAN": 111.0, "PBEsol": 83.4, "RPBE": 110.0, "LAK": 140.0}, "the methods' range, as % of their mean": 51, "that resistivity along each axis, in r²SCAN": {"a": 94.6, "c": 144.0}, "that resistivity from the small cell, in r²SCAN": {"relaxed": 115.0, "with the host's atoms left on their sites": 92.1}, "the relaxed defect, in r²SCAN": {"nearest atoms' distances from it, Å (and those of their sites in the perfect crystal)": ["2 Si at 1.82 (2.42)"], "largest move of a host atom, Å": 0.62, "distance from the site's middle, Å": 0.84, "swelling of the crystal at a fixed number of sites, Å³, from the stress": -15.4, "Bader charge, e": -2.24, "host atoms' median Bader charges, e": {"Ca": 1.36}}, "search": {"starts": 6, "of which ended in this form": 3, "next lowest ends, in r²SCAN": [{"eV higher, in the small cell": 0.32, "nearest atoms": {"Si": 1}, "shortest distance, Å": 1.7}, {"eV higher, in the small cell": 0.55, "nearest atoms": {"Si": 3}, "shortest distance, Å": 1.96}]}, "doubts": ["Some of these results are doubtful; see the notes after them."], "notes_on_the_results": {"doubts": ["In r²SCAN it lies 0.5 eV above two separate defects, N between the sites and a vacancy on the Si site 6c (number 1), so it's probably only metastable against parting into those."]}}, {"defect": "N bound to a vacancy on the Si site 6c (number 2)", "the added resistivity in the dilute limit, in µΩ·cm per at.%, as a mean over directions": {"r²SCAN": 29.8, "PBEsol": 25.3, "RPBE": 26.3, "LAK": 36.2}, "the methods' range, as % of their mean": 37, "that resistivity along each axis, in r²SCAN": {"a": 25.5, "c": 38.3}, "that resistivity from the small cell, in r²SCAN": {"relaxed": 29.4, "with the host's atoms left on their sites": 61.7}, "the relaxed defect, in r²SCAN": {"nearest atoms' distances from it, Å (and those of their sites in the perfect crystal)": ["2 Si at 1.87 (2.40)"], "largest move of a host atom, Å": 0.84, "distance from the site's middle, Å": 0.8, "swelling of the crystal at a fixed number of sites, Å³, from the stress": -9.6, "Bader charge, e": -2.18, "host atoms' median Bader charges, e": {"Ca": 1.36}}, "search": {"starts": 6, "of which ended in this form": 4, "next lowest ends, in r²SCAN": [{"eV higher, in the small cell": 0.32, "nearest atoms": {"Si": 3}, "shortest distance, Å": 1.95}]}, "doubts": ["Some of these results are doubtful; see the notes after them."], "notes_on_the_results": {"doubts": ["A host atom has moved 0.84 Å from its site, so the name says only how the defect began, and the method is less reliable for it."]}}], "where it sits": {"about": "Each place's energy over the lowest one's, in eV, with any host atom that it replaces returned to the crystal. Vibrations are left out, and this doesn't say how much dissolves. The energies depend on the host's chemical potentials, and are given at the two outer bounds, where one of its own point defects costs nothing. A compound that forms a second phase first can stop an eV or more short of either. A functional is left out if those defects lack it, or if in it they would form by themselves. A place that is lowest at both bounds is lowest at any composition, and otherwise these don't settle it.", "at the bound that is rich in Ca": {"between the sites": {"r²SCAN": 0.0, "PBEsol": 0.0, "RPBE": 0.0}, "in a hole 4.0 Å from a vacancy on the Ca site": {"r²SCAN": 3.5, "PBEsol": 3.41, "RPBE": 2.9}, "off the middle of the Si site 6c (number 1)": {"r²SCAN": 0.49, "PBEsol": 0.13, "RPBE": 0.45}, "bound to a vacancy on the Si site 6c (number 2)": {"r²SCAN": 1.79, "PBEsol": 1.49, "RPBE": 1.68}}, "at the bound that is rich in Si": {"between the sites": {"r²SCAN": 0.0, "PBEsol": 0.0, "RPBE": 0.0}, "in a hole 4.0 Å from a vacancy on the Ca site": {"r²SCAN": 0.69, "PBEsol": 0.61, "RPBE": 0.64}, "off the middle of the Si site 6c (number 1)": {"r²SCAN": 1.9, "PBEsol": 1.53, "RPBE": 1.58}, "bound to a vacancy on the Si site 6c (number 2)": {"r²SCAN": 3.19, "PBEsol": 2.89, "RPBE": 2.8}}, "halfway between those": {"between the sites": {"r²SCAN": 0.0, "PBEsol": 0.0, "RPBE": 0.0}, "in a hole 4.0 Å from a vacancy on the Ca site": {"r²SCAN": 2.09, "PBEsol": 2.01, "RPBE": 1.77}, "off the middle of the Si site 6c (number 1)": {"r²SCAN": 1.2, "PBEsol": 0.83, "RPBE": 1.01}, "bound to a vacancy on the Si site 6c (number 2)": {"r²SCAN": 2.49, "PBEsol": 2.19, "RPBE": 2.24}}}, "series": ["The resistivity of N between the sites in conductors for wiring", "The resistivity of foreign atoms between the sites of CaSi2", "The resistivity of N in place of an atom in conductors for wiring", "The resistivity of foreign atoms on the Ca site of CaSi2", "The resistivity of foreign atoms on the Si site 6c (number 1) of CaSi2", "The resistivity of foreign atoms on the Si site 6c (number 2) of CaSi2"], "structures, in r²SCAN": {"crystal": {"primitive vectors, Å": [[-1.9348, 3.3512, 0.0], [1.9348, 3.3512, 0.0], [0.0, 2.2341, -10.1035]], "atoms, Å": ["Ca 0 6.7024 -2.4266", "Ca 0 2.2341 -7.677", "Si 0 4.4683 -0.4047", "Si 0 4.4683 -9.6988", "Si 0 2.2341 -4.5754", "Si 0 6.7024 -5.5281"], "supercell, in primitive vectors": [[0, 4, 0], [-4, 0, 0], [-2, -2, 2]]}, "N between the sites": {"place in the crystal, Å": [0.0, 6.702, -7.006], "nearest atoms, from there": ["N 0 0 0", "Si 0 0 1.674", "Ca -1.845 -1.065 -0.644", "Ca 0 2.13 -0.644", "Ca 1.845 -1.065 -0.644", "Si -1.98 -1.143 2.54", "Si 0 2.287 2.54", "Si 1.98 -1.143 2.54", "Si -1.946 1.124 -2.767", "Si 0 -2.247 -2.767", "Si 1.946 1.124 -2.767", "Si 0 0 -3.576", "Si -1.93 3.341 1.51", "Si -3.858 0.001 1.51", "Si 1.929 -3.342 1.51", "Si 3.858 0.001 1.51", "Si 1.93 3.341 1.51", "Si -1.929 -3.342 1.51", "Ca -3.848 2.222 -0.663", "Ca 0 -4.443 -0.663", "Ca 3.848 2.222 -0.663", "Ca 0 0 4.632", "Si -3.873 2.236 2.454", "Si 0 -4.472 2.454", "Si 3.873 2.236 2.454"]}, "N in a hole 4.0 Å from a vacancy on the Ca site": {"place of the site that lost its atom, Å": [0.0, 6.702, -2.427], "nearest atoms, from there": ["Si 0 -0.258 -2.423", "Si -1.898 1.07 1.972", "Si 1.898 1.07 1.972", "Si 0 -2.22 1.981", "Si -2.086 -1.271 -2.003", "Si 2.086 -1.271 -2.003", "Si 0 2.043 -2.688", "Si 0 2.199 2.842", "Si 1.93 -1.139 2.847", "Si -1.93 -1.139 2.847", "Ca -1.933 3.246 -0.045", "Ca 1.933 3.246 -0.045", "Ca -3.849 -0.034 0.046", "Ca 3.849 -0.034 0.046", "Ca 1.929 -3.382 0.054", "Ca -1.929 -3.382 0.054", "N 0 0.648 -3.951", "Si 0 4.409 1.973", "Ca 0 -0.017 4.857", "Si -3.874 -2.262 2.061", "Si 3.874 -2.262 2.061", "Si -3.879 -0.014 -3.074", "Si 3.879 -0.014 -3.074", "Si -3.872 2.219 -2.155", "Si 3.872 2.219 -2.155", "Si 0 -4.5 -2.113", "Ca -1.771 -0.867 -5.037", "Ca 1.771 -0.867 -5.037", "Ca 0 2.295 -5.521"]}, "N off the middle of the Si site 6c (number 1)": {"place in the crystal, Å": [0.0, 4.468, -0.405], "nearest atoms, from there": ["N -0.536 -0.31 -0.562", "Si -0.145 -1.674 0.574", "Si -1.522 0.712 0.574", "Si 1.933 1.116 0.782", "Ca 1.751 -0.986 -1.872", "Ca 0.021 2.009 -1.872", "Ca -2.028 -1.171 -2.093", "Ca 1.921 -1.071 2.795", "Ca 0.033 2.199 2.795", "Si -1.864 3.143 0.071", "Si 1.79 -3.186 0.071", "Ca -2.003 -1.157 2.891", "Si -3.796 -0.005 0.039", "Si -1.903 -3.285 0.039", "Si 3.888 0.054 0.053", "Si 1.991 3.34 0.053", "Si 3.838 -2.2 0.79", "Si 0.014 4.424 0.79", "Si -3.902 -2.253 0.798", "Si 1.922 1.109 -4.138", "Si -1.95 1.098 -4.171", "Si -0.024 -2.238 -4.171", "Ca -3.854 2.214 -2.001", "Ca -0.01 -4.445 -2.001", "Ca 3.865 2.231 -1.986", "Si -0.007 -0.004 4.994"]}, "N bound to a vacancy on the Si site 6c (number 2)": {"place in the crystal, Å": [0.0, 2.234, -4.575], "nearest atoms, from there": ["N -0.602 -0.348 0.402", "Si -0.215 -1.8 -0.705", "Si -1.666 0.713 -0.705", "Ca 1.441 0.832 1.531", "Si 2.16 1.247 -1.236", "Ca -0.172 -2.203 2.181", "Ca -1.993 0.953 2.181", "Ca 0.102 0.059 -3.127", "Si -1.846 3.186 0.038", "Si 1.836 -3.192 0.038", "Si -3.878 -0.038 0.046", "Si -1.971 -3.339 0.046", "Si 3.898 0.052 -0.099", "Si 1.994 3.35 -0.099", "Si 3.844 -2.206 -0.958", "Si 0.011 4.432 -0.958", "Si 1.892 -1.08 4.071", "Si 0.011 2.178 4.071", "Si -3.925 -2.266 -0.898", "Ca -3.791 -0.029 -3.017", "Ca -1.921 -3.269 -3.017", "Si -1.998 -1.153 4.261", "Ca -1.872 3.298 -3.044", "Ca 1.92 -3.27 -3.044", "Ca 3.841 -2.201 2.117", "Ca 0.015 4.427 2.117", "Si -0.03 -0.017 4.976"]}}, "run_times": ["r²SCAN relaxation of the perfect crystal in our DFT code (6 atoms): 43 s on 8 vCPUs (AMD EPYC).", "r²SCAN relaxations from several starts, without symmetry, in our DFT code, 5 runs (96 to 97 atoms): 310 to 2,639 s each on 16 vCPUs (AMD EPYC, Intel Xeon, Intel Xeon 6975P-C).", "r²SCAN search for lower electronic states in our DFT code, 4 runs (96 to 97 atoms): 262 to 523 s each on 16 vCPUs (AMD EPYC, Intel Xeon, Intel Xeon 6975P-C).", "PBEsol stresses of the perfect crystal, for its volume, in our DFT code (6 atoms): 75 s on 8 vCPUs (AMD EPYC).", "PBEsol search for lower electronic states in our DFT code, 4 runs (96 to 97 atoms): 251 to 497 s each on 16 vCPUs (AMD EPYC, Intel Xeon, Intel Xeon 6975P-C).", "RPBE stresses of the perfect crystal, for its volume, in our DFT code (6 atoms): 72 s on 8 vCPUs (AMD EPYC).", "RPBE search for lower electronic states in our DFT code, 4 runs (96 to 97 atoms): 298 to 500 s each on 16 vCPUs (AMD EPYC 9755, Intel Xeon, Intel Xeon 6975P-C).", "r²SCAN relaxation in our DFT code, 5 runs (192 to 193 atoms): 479 to 943 s each on 16 vCPUs (AMD EPYC, Intel Xeon 6975P-C, Intel Xeon Platinum 8488C).", "r²SCAN residual resistivity in our DFT code, 10 runs (96 to 193 atoms): 278 to 1,088 s each on 16 vCPUs (AMD EPYC, Intel Xeon, Intel Xeon 6975P-C, Intel Xeon Platinum 8488C).", "PBEsol residual resistivity in our DFT code (193 atoms): 478 s on 16 vCPUs (Intel Xeon 6975P-C).", "RPBE residual resistivity in our DFT code (193 atoms): 896 s on 16 vCPUs (Intel Xeon 6975P-C).", "LAK stresses of the perfect crystal, for its volume, in our DFT code (6 atoms): 51 s on 8 vCPUs (AMD EPYC).", "LAK residual resistivity in our DFT code, 3 runs (192 to 193 atoms): 596 to 1,002 s each on 16 vCPUs (AMD EPYC, Intel Xeon, Intel Xeon 6975P-C).", "r²SCAN single point on the perfect supercell in our DFT code, 2 runs (96 to 192 atoms): 27 to 42 s each on 16 vCPUs (AMD EPYC).", "PBEsol single point on the perfect supercell in our DFT code (192 atoms): 38 s on 16 vCPUs (AMD EPYC).", "RPBE single point on the perfect supercell in our DFT code (192 atoms): 34 s on 16 vCPUs (AMD EPYC).", "r²SCAN stresses of the perfect crystal, for its volume, in our DFT code (6 atoms): 91 s on 8 vCPUs (AMD EPYC).", "r²SCAN relaxation in our DFT code, in which at least one calculation stopped for want of memory: 1,995 s on 16 vCPUs (Intel Xeon).", "r²SCAN relaxation in our DFT code (192 atoms): 29 s on one H100.", "PBEsol residual resistivity in our DFT code, in which at least one calculation stopped for want of memory, 3 runs: 242 to 470 s each on 16 vCPUs (AMD EPYC, Intel Xeon, Intel Xeon 6975P-C).", "PBEsol residual resistivity in our DFT code, 3 runs (192 atoms): 24 to 26 s each on one H100.", "RPBE residual resistivity in our DFT code, in which at least one calculation stopped for want of memory, 3 runs: 319 to 596 s each on 16 vCPUs (AMD EPYC, Intel Xeon, Intel Xeon Platinum 8375C).", "RPBE residual resistivity in our DFT code, 3 runs (192 atoms): 29 to 36 s each on one H100.", "LAK residual resistivity in our DFT code, in which at least one calculation stopped for want of memory: 392 s on 16 vCPUs (AMD EPYC).", "LAK residual resistivity in our DFT code (192 atoms): 45 s on one H100."]}